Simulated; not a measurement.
{"material": "amorphous SiO₂/largely crystalline HfO₂ with an oxide layer of 75% P and 25% Nd", "family": "dipole layers between amorphous silica and largely crystalline hafnia", "design": {"dopant": "P", "codopant": "Nd", "share": 25}, "added_cations_1e14_per_cm2": {"Nd": 1.81, "P": 5.44}, "method": "Learned potentials made this structure. NEP89 quenched the two films, and PET-MAD relaxed them, and then, with every mass set to 25 u, melted the middle of the stack at 5000 K, held it at 3200 K for 4.5 ps, cooled it to 1400 K in 9 ps and then to 100 K, and relaxed it. r²SCAN in our DFT code at 500 eV (PAW, Γ point, dipole correction) then relaxed it for up to 12 steps, towards 0.12 eV/Å. Atoms tagged 0 stayed where the potentials put them, and those tagged 2 moved as one body. The undoped stacks' and crystalline oxides' values were calculated beforehand in our DFT code, with the same PAW files. A threshold shift is the vacuum step of a blank, which is the same stack with a layer of HfO₂, less this stack's. The learned potential is poor for open 4f shells, so it melted La in place of Nd, and only the DFT relaxation tells the two apart. There Nd is trivalent, with its 4f electrons held in the core, so their levels are left out of the gap. In trials with P alone, no chain of bonds joined the silica to the hafnia in 3 of 16 cells. The shift of such a cell is that of two separate faces with the oxide between them, and not of a bonded gate stack.", "check_against_measurements": "This method missed its check: for six elements, differences between mean shifts were 0.32 V off, where 0.25 was allowed and predicting no change gives 0.44. That supports a large change's direction, and not its size. The other quantities are unchecked. No measured shift was compared for Nd. No measured shift was compared for P.", "limits": "There is no silicon channel, gate metal or fixed charge, and the layer was put at the interface by hand. The potentials have no explicit long-range electrostatics. PET-MAD's energies favour large dipoles more than r²SCAN's do, so it probably exaggerates differences between layers. The slab's free faces can set its gap. The melt's height is fixed by an assumed volume for each oxide, which the added thickness mostly repeats.", "note": "This is one small glass. Its step scatters from glass to glass by 0.6 to 1.2 V, depending on the layer, so only the mean of many is a prediction. A state's shares are as our DFT code divides it among the atoms, and another division would give other shares.", "caution": "Some of these results are doubtful; see the notes after them.", "zero_of_the_shifts": "The blank only adds HfO₂ to HfO₂, which should shift nothing, yet its vacuum step lies 0.26 ± 0.05 V from that of the stack with no layer, for an unknown cause. So the zero of these shifts is unsure by about that much, and those from the blank were mostly more negative than the measured ones.", "threshold_shift_of_all_cells_V": {"mean": -0.706, "standard_error": 0.099, "cells": 126, "mean_from_the_stack_with_no_layer": -0.432}, "r2SCAN": {"vacuum_step_hafnia_less_silica_eV": 0.05, "slab_gap_eV": 4.09, "highest_filled_state_shares": {"O": 0.96, "Si": 0.0, "Hf": 0.04, "P": 0.0, "Nd": 0.0}, "lowest_empty_state_shares": {"O": 0.65, "Si": 0.17, "Hf": 0.14, "P": 0.01, "Nd": 0.02}, "threshold_shift_V": -1.73, "largest_force_left_eV_per_angstrom": 0.101, "dopants": {"Nd": {"effective_coordination_number": 4.99, "oxygen_bond_angstrom": 2.324, "share_of_its_oxygens_on_Si": 0.09, "share_of_its_oxygens_on_Hf": 0.55}, "P": {"effective_coordination_number": 3.83, "oxygen_bond_angstrom": 1.536, "share_of_its_oxygens_on_Si": 0.22, "share_of_its_oxygens_on_Hf": 0.43}}, "Si_O_Si_bridges": 45, "oxygens_on_one_Si": 6, "O_O_bonds": 0}, "structure_from_the_learned_potentials": {"cell_angstrom": [10.5, 10.5, 30.0], "elements": "O O Si O O Si O Si Si O O O Si O O O O O O O O O O Si O O O O O Si Si O Si Si O O O O Si O O O O Si Si O Si Si Si O O Si Si O Si O O O Si O O O Si O Si O O Si O O O Si O O Hf O O O Hf O Hf O O O O O O Hf O O Hf O O O O O Hf O Hf O Hf O Hf O Hf Hf O Hf Hf Hf O Hf O O Hf O O Hf O Hf O Hf O O O O O O O O Hf Hf O Hf O O O O Hf O Hf O O O P P O O O P O O O O O O P O Nd O P Nd P O O O O O O O", "tags": "10111001000001111011110001100110010111100010001010000010110100100001101012122121121112211211112112221122221222212121212211221221111211122221121211111111111111111111111111", "positions_angstrom": [[6.679, 7.786, 11.307], [4.267, 9.809, 8.652], [2.159, 2.691, 10.331], [9.651, 3.188, 13.171], [0.754, 2.649, 11.144], [1.011, 0.326, 6.604], [6.202, 9.382, 6.731], [7.624, 0.344, 11.86], [4.406, 6.244, 7.073], [1.91, 1.123, 5.503], [3.037, 5.492, 7.464], [6.726, 3.792, 5.044], [10.164, 8.204, 6.492], [1.14, 6.516, 9.853], [8.556, 0.706, 13.108], [2.269, 5.122, 17.101], [8.909, 3.937, 10.86], [7.624, 4.59, 7.462], [2.38, 9.33, 10.41], [6.206, 10.181, 12.381], [3.369, 3.077, 11.335], [2.646, 1.274, 9.78], [8.337, 10.475, 7.722], [10.288, 6.881, 9.033], [7.386, 8.302, 8.77], [1.943, 3.843, 9.213], [8.296, 9.745, 10.861], [5.408, 3.419, 7.325], [9.9, 5.67, 8.027], [2.594, 8.843, 11.937], [5.78, 8.587, 12.391], [10.489, 1.35, 7.31], [3.357, 1.663, 6.03], [1.535, 6.201, 11.397], [8.288, 2.269, 6.39], [0.476, 5.152, 12.01], [1.609, 7.606, 12.184], [3.704, 3.94, 13.828], [7.907, 8.25, 10.302], [9.252, 4.658, 5.54], [2.946, 2.609, 7.311], [0.332, 9.541, 5.878], [4.18, 8.533, 12.177], [2.288, 4.052, 7.639], [7.985, 3.82, 6.071], [8.599, 2.178, 9.026], [7.835, 2.92, 10.221], [4.647, 9.438, 7.11], [2.793, 10.296, 9.174], [0.233, 6.815, 5.857], [1.908, 10.267, 7.829], [6.268, 4.406, 8.315], [8.918, 1.454, 7.628], [4.84, 5.424, 5.707], [10.222, 3.744, 11.783], [10.433, 8.205, 8.106], [2.154, 9.984, 13.027], [6.544, 3.788, 9.755], [7.622, 9.087, 7.385], [9.167, 7.226, 10.202], [4.16, 0.255, 6.257], [5.475, 5.844, 8.282], [9.474, 1.768, 13.906], [4.175, 7.852, 6.863], [10.364, 5.351, 6.495], [8.543, 8.26, 6.332], [1.026, 4.237, 6.638], [3.801, 4.343, 12.208], [3.046, 5.612, 11.59], [4.233, 2.712, 5.113], [7.261, 1.747, 11.161], [5.255, 3.833, 5.729], [9.066, 4.323, 17.604], [6.719, 0.738, 24.896], [8.51, 2.065, 21.251], [6.722, 4.238, 24.906], [1.468, 0.736, 24.897], [5.09, 0.744, 21.34], [2.764, 9.479, 24.528], [9.684, 8.045, 17.672], [6.538, 5.694, 20.718], [9.49, 2.486, 23.137], [5.106, 9.493, 19.126], [6.868, 3.13, 17.285], [4.84, 1.757, 16.734], [9.161, 7.738, 24.949], [6.768, 5.985, 22.944], [4.201, 2.432, 20.777], [2.823, 7.559, 19.979], [6.764, 9.488, 22.939], [1.655, 6.233, 20.857], [10.355, 1.122, 21.309], [4.719, 9.408, 16.666], [5.815, 7.616, 21.284], [6.768, 2.494, 22.942], [1.059, 3.308, 18.386], [8.887, 2.356, 17.31], [1.516, 5.982, 22.944], [2.766, 2.482, 24.53], [6.72, 7.739, 24.898], [6.245, 9.554, 20.796], [7.507, 8.828, 19.279], [8.016, 9.485, 24.523], [4.236, 9.481, 23.137], [0.102, 0.736, 23.423], [8.017, 2.484, 24.527], [0.485, 1.133, 13.789], [8.017, 5.985, 24.53], [2.765, 5.98, 24.532], [0.101, 7.735, 23.424], [3.91, 7.732, 24.955], [3.446, 8.586, 18.394], [3.914, 4.23, 24.956], [2.174, 10.102, 18.21], [5.35, 7.732, 23.427], [0.149, 7.495, 21.156], [4.239, 5.982, 23.144], [9.386, 8.151, 19.589], [1.468, 7.732, 24.9], [0.105, 4.235, 23.427], [2.513, 1.735, 20.197], [0.516, 9.466, 17.263], [9.161, 0.732, 24.948], [9.488, 9.486, 23.131], [0.778, 9.582, 15.182], [3.909, 0.727, 24.95], [1.519, 2.492, 22.943], [2.801, 4.683, 19.64], [0.246, 4.478, 21.223], [0.724, 5.737, 18.966], [6.47, 9.383, 17.517], [5.355, 4.234, 23.431], [8.446, 6.285, 19.858], [0.739, 1.181, 19.493], [6.999, 0.873, 17.826], [4.241, 2.485, 23.143], [1.514, 9.483, 22.941], [9.164, 4.233, 24.95], [5.35, 0.732, 23.425], [7.662, 0.438, 20.849], [9.495, 4.567, 19.643], [1.472, 4.235, 24.905], [1.88, 7.717, 17.098], [9.489, 5.985, 23.14], [5.317, 3.905, 13.952], [1.492, 0.103, 14.327], [6.013, 8.205, 13.981], [7.069, 7.764, 16.248], [0.002, 9.779, 19.402], [2.784, 6.579, 16.469], [2.748, 6.473, 15.015], [10.342, 0.917, 17.451], [7.886, 3.99, 20.792], [5.933, 5.671, 18.906], [5.787, 2.473, 14.014], [5.447, 4.491, 12.438], [1.779, 4.631, 18.505], [7.1, 9.971, 15.44], [6.959, 5.512, 17.031], [2.601, 0.816, 15.039], [7.324, 8.52, 14.887], [4.857, 0.428, 14.842], [5.904, 2.031, 17.744], [8.547, 8.203, 14.156], [9.341, 2.394, 19.392], [4.088, 6.853, 17.242], [5.17, 4.22, 21.33], [5.882, 4.828, 14.977], [5.345, 2.356, 19.113], [8.948, 2.07, 15.365]]}, "structure_after_r2SCAN": {"cell_angstrom": [10.5, 10.5, 30.0], "elements": "O O Si O O Si O Si Si O O O Si O O O O O O O O O O Si O O O O O Si Si O Si Si O O O O Si O O O O Si Si O Si Si Si O O Si Si O Si O O O Si O O O Si O Si O O Si O O O Si O O Hf O O O Hf O Hf O O O O O O Hf O O Hf O O O O O Hf O Hf O Hf O Hf O Hf Hf O Hf Hf Hf O Hf O O Hf O O Hf O Hf O Hf O O O O O O O O Hf Hf O Hf O O O O Hf O Hf O O O P P O O O P O O O O O O P O Nd O P Nd P O O O O O O O", "tags": "10111001000001111011110001100110010111100010001010000010110100100001101012122121121112211211112112221122221222212121212211221221111211122221121211111111111111111111111111", "positions_angstrom": [[6.665, 7.814, 11.277], [4.267, 9.809, 8.652], [2.194, 2.674, 10.348], [9.717, 3.175, 13.188], [0.779, 2.634, 11.14], [1.011, 0.326, 6.604], [6.202, 9.382, 6.731], [7.764, 0.333, 11.862], [4.406, 6.244, 7.073], [1.91, 1.123, 5.503], [3.037, 5.492, 7.464], [6.726, 3.792, 5.044], [10.164, 8.204, 6.492], [1.146, 6.505, 9.846], [8.856, 0.634, 12.994], [2.546, 5.098, 16.936], [8.95, 3.937, 10.866], [7.624, 4.59, 7.462], [2.384, 9.23, 10.318], [6.362, 10.184, 12.452], [3.414, 3.046, 11.344], [2.651, 1.244, 9.796], [8.337, 10.475, 7.722], [10.288, 6.881, 9.033], [7.386, 8.302, 8.77], [1.982, 3.826, 9.218], [8.344, 9.736, 10.808], [5.408, 3.419, 7.325], [9.9, 5.67, 8.027], [2.608, 8.848, 11.869], [5.816, 8.62, 12.393], [10.489, 1.35, 7.31], [3.357, 1.663, 6.03], [1.603, 6.17, 11.377], [8.288, 2.269, 6.39], [0.542, 5.132, 12.005], [1.715, 7.558, 12.182], [3.789, 3.908, 13.84], [7.916, 8.244, 10.297], [9.252, 4.658, 5.54], [2.946, 2.609, 7.311], [0.332, 9.541, 5.878], [4.212, 8.69, 12.168], [2.288, 4.052, 7.639], [7.985, 3.82, 6.071], [8.599, 2.178, 9.026], [7.865, 2.924, 10.24], [4.647, 9.438, 7.11], [2.793, 10.279, 9.168], [0.233, 6.815, 5.857], [1.908, 10.267, 7.829], [6.268, 4.406, 8.315], [8.918, 1.454, 7.628], [4.84, 5.424, 5.707], [10.265, 3.736, 11.793], [10.433, 8.205, 8.106], [1.96, 10.039, 12.753], [6.569, 3.778, 9.748], [7.622, 9.087, 7.385], [9.161, 7.204, 10.191], [4.16, 0.255, 6.257], [5.475, 5.844, 8.282], [9.643, 1.728, 13.898], [4.175, 7.852, 6.863], [10.364, 5.351, 6.495], [8.543, 8.26, 6.332], [1.026, 4.237, 6.638], [3.871, 4.31, 12.224], [3.113, 5.559, 11.55], [4.233, 2.712, 5.113], [7.348, 1.745, 11.204], [5.255, 3.833, 5.729], [9.339, 4.091, 17.504], [7.177, 0.49, 24.808], [8.942, 1.842, 21.179], [7.18, 3.989, 24.818], [1.926, 0.488, 24.809], [5.471, 0.478, 21.263], [3.221, 9.23, 24.44], [9.976, 7.891, 17.485], [6.952, 5.451, 20.598], [9.947, 2.238, 23.049], [5.488, 9.246, 19.077], [7.115, 2.966, 17.248], [5.068, 1.621, 16.721], [9.618, 7.49, 24.861], [7.225, 5.736, 22.857], [4.578, 2.18, 20.774], [3.149, 7.487, 19.92], [7.222, 9.24, 22.851], [2.051, 6.072, 20.775], [10.786, 0.87, 21.203], [5.046, 9.318, 16.651], [6.268, 7.369, 21.197], [7.226, 2.246, 22.855], [1.371, 3.286, 18.277], [9.128, 2.118, 17.28], [1.974, 5.734, 22.857], [3.224, 2.234, 24.443], [7.178, 7.491, 24.81], [6.663, 9.322, 20.728], [7.906, 8.625, 19.181], [8.473, 9.236, 24.435], [4.694, 9.232, 23.049], [0.56, 0.488, 23.335], [8.474, 2.236, 24.439], [0.72, 1.272, 13.949], [8.474, 5.736, 24.442], [3.222, 5.731, 24.444], [0.559, 7.486, 23.336], [4.367, 7.484, 24.867], [3.758, 8.512, 18.35], [4.372, 3.982, 24.869], [2.467, 10.033, 18.137], [5.808, 7.484, 23.339], [0.524, 7.286, 21.066], [4.696, 5.734, 23.056], [9.769, 7.888, 19.435], [1.925, 7.483, 24.812], [0.562, 3.987, 23.339], [2.888, 1.601, 20.078], [0.818, 9.314, 17.141], [9.618, 0.484, 24.86], [9.945, 9.238, 23.044], [0.96, 9.536, 15.049], [4.366, 0.478, 24.862], [1.976, 2.244, 22.856], [3.156, 4.674, 19.445], [0.68, 4.271, 21.11], [1.031, 5.686, 18.861], [6.809, 9.152, 17.457], [5.813, 3.986, 23.343], [8.84, 6.044, 19.727], [1.139, 0.954, 19.379], [7.271, 0.682, 17.698], [4.698, 2.236, 23.056], [1.972, 9.235, 22.853], [9.622, 3.985, 24.863], [5.808, 0.484, 23.337], [8.048, 0.252, 20.735], [9.928, 4.33, 19.534], [1.929, 3.986, 24.817], [2.222, 7.679, 16.96], [9.946, 5.737, 23.053], [5.404, 3.833, 13.947], [1.657, 0.069, 14.2], [6.025, 8.176, 13.962], [7.263, 7.512, 16.104], [0.342, 9.549, 19.258], [3.152, 6.538, 16.376], [3.212, 6.481, 14.921], [10.638, 0.756, 17.315], [8.316, 3.755, 20.684], [6.33, 5.468, 18.795], [5.84, 2.392, 13.965], [5.519, 4.438, 12.431], [2.098, 4.606, 18.357], [7.398, 9.752, 15.362], [7.323, 5.269, 16.916], [2.96, 0.557, 14.749], [7.451, 8.308, 14.765], [5.192, 0.312, 14.875], [6.171, 1.854, 17.698], [8.545, 7.936, 13.871], [9.764, 2.174, 19.304], [4.4, 6.77, 17.238], [5.584, 3.971, 21.237], [6.029, 4.717, 14.971], [5.686, 2.106, 19.097], [9.003, 1.909, 15.325]]}, "notes_on_the_results": {"known_limit": "Where our DFT code holds a lanthanide's 4f shell in the core, it uses pslibrary's PAW files with an added f projector. That projector was set by agreement with VASP, so a repeat in VASP isn't wholly independent. "}, "run_times": ["melt and quench of 2 cells with the learned potential PET-MAD, 64 runs (170 atoms): 2,519 to 5,143 s each on 4 vCPUs (AMD EPYC, Intel Xeon).", "r²SCAN relaxation in our DFT code, 127 runs (170 atoms): 147 to 1,183 s each on 16 vCPUs (AMD EPYC, Intel Xeon).", "HSE06 single point in our DFT code, 4 runs (170 atoms): 701 to 963 s each on 16 vCPUs (Intel Xeon).", "r²SCAN relaxation in our DFT code (170 atoms): 905 s on 16 vCPUs (Intel Xeon)."]}